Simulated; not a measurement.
{"formula": "Ba4TeSe3", "space_group": "Pmmm", "property": "dielectric response", "method": {"name": "r²SCAN perturbation theory for the field, and r²SCAN+rVV10 finite displacements for the vibrations, at 0 K", "program": "dft", "known_error": "In our tests against measurements, in r²SCAN, electronic permittivities of main-group and closed-shell compounds were typically 4% too high (65 crystals), and static ones under 20 were 4% off (85, mostly measured at room temperature)."}, "notes": ["The indices and the reflectance, at normal incidence, hold well below the gap and above the vibrations, and the polarisability is by Clausius and Mossotti's relation. A single permittivity is a mean over directions, and the single index and the reflectance follow from the mean electronic permittivity. The principal indices are listed lowest first, and the birefringence is their spread.", "Tensors have x along a and y in the plane of a and b, and a Born tensor is that of the atom at its site's listed position, with a row for each direction of the field. An element's sites are numbered in the structure's order.", "The listed frequencies are harmonic, at Γ and transverse, with each degenerate set given once. Stability away from Γ wasn't calculated.", "The values leave out spin–orbit coupling.", "The remaining notes are on the crystal's structure and ground state.", "The gap in r²SCAN+rVV10 is typically 20 to 30% too narrow, by our tests.", "With spin–orbit coupling a gap in r²SCAN+rVV10 is usually too narrow, so it needn't be nearer the real one than the gap without."], "values": {"static_permittivity": 12.4, "electronic_permittivity": 4.96, "ionic_permittivity": 7.39, "refractive_index": 2.23, "principal_refractive_indices": [2.226, 2.227, 2.23], "birefringence": 0.004, "reflectance_below_the_gap": 0.145, "electronic_polarisability_Å3_per_formula_unit": 41.2, "static_permittivity_tensor": [[12.2, 0, 0], [0, 12.8, 0], [0, 0, 12.1]], "electronic_permittivity_tensor": [[4.97, 0, 0], [0, 4.96, 0], [0, 0, 4.96]], "born_charges_e": [{"site": "Ba1", "mean": 2.52, "tensor": [[2.47, 0, 0], [0, 2.62, 0], [0, 0, 2.46]]}, {"site": "Ba2", "mean": 2.55, "tensor": [[2.57, 0, 0], [0, 2.48, 0], [0, 0, 2.61]]}, {"site": "Ba3", "mean": 2.53, "tensor": [[2.56, 0, 0], [0, 2.49, 0], [0, 0, 2.56]]}, {"site": "Te", "mean": -2.41, "tensor": [[-2.39, 0, 0], [0, -2.43, 0], [0, 0, -2.39]]}, {"site": "Se1", "mean": -2.58, "tensor": [[-2.65, 0, 0], [0, -2.45, 0], [0, 0, -2.64]]}, {"site": "Se2", "mean": -2.58, "tensor": [[-2.56, 0, 0], [0, -2.6, 0], [0, 0, -2.57]]}], "infrared_active_frequencies_cm-1": [48, 50, 54, 66, 83, 96, 96, 98, 102, 103, 107, 114, 123, 131, 136], "permittivity_that_each_adds": [0.08, 0.04, 0.06, 0.05, 0.27, 0.53, 0.66, 2.05, 1.1, 1.12, 0.01, 0.24, 0.64, 0.3, 0.22], "other_optical_frequencies_cm-1": [57, 81, 99, 102, 106, 136], "highest_polar_longitudinal_frequency_cm-1": 169}, "structure": {"cell": {"a": 4.738, "b": 6.729, "c": 9.503}, "sites": [["Ba", "1a", 0, 0, 0], ["Ba", "1c", 0, 0, 0.5], ["Ba", "2t", 0.5, 0.5, 0.2625], ["Te", "1e", 0, 0.5, 0], ["Se", "1g", 0, 0.5, 0.5], ["Se", "2s", 0.5, 0, 0.253]], "relaxed_in": "r²SCAN+rVV10", "starting_structure": "a calculated one from the Open Quantum Materials Database"}, "ground_state": {"method": "r²SCAN+rVV10", "program": "dft", "energy_above_hull_meV_per_atom": 19, "magnetic_order": "none"}, "notes_on_the_results": {"notes": ["Of the 7.39 that the ions add to the mean permittivity, 2.05 comes from the vibration at 98 cm⁻¹ (kinetic energy 67% Se and 32% Ba), 1.12 from that at 103 cm⁻¹ (43% Ba, 42% Se and 15% Te) and 1.10 from that at 102 cm⁻¹ (60% Se and 35% Ba). The lowest vibration that adds 0.1 or more is at 83 cm⁻¹ (75% Ba and 19% Se), and adds 0.27. The polar vibrations' mean frequency, weighted by what each adds and taken over inverse squares, is 100 cm⁻¹.", "The lowest optical vibration's kinetic energy is 63% Ba, 19% Te and 18% Se, and the highest one's 54% Ba and 46% Te.", "The structure's symmetry forbids piezoelectricity."]}, "run_times": {"this_property": ["r²SCAN+rVV10 finite-difference Γ-point phonons with their ground state (8 atoms, 48 k-points): 35 s on 16 vCPUs (AMD EPYC).", "r²SCAN DFPT permittivity and Born charges with their ground state (8 atoms, 48 k-points, further k-points of its own for the field's response): 33 s on 16 vCPUs (AMD EPYC).", "Together these used 18 vCPU-minutes."]}}